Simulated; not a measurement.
{"formula": "Ba3Sr4(BO3)3F5", "space_group": "P6_3mc", "property": "Raman spectrum", "method": {"name": "harmonic modes at Γ, from force constants, Born charges and Raman tensors by perturbation theory in r²SCAN, with Placzek's formula for a powder's areas at 532 nm and 300 K, off resonance", "program": "The DFT code, with our own scripts for the modes, their symmetries and their areas", "known_error": "In our tests on 40 insulators, half of 110 measured Raman lines were met within 1.4%, and nine in ten within 7%; none of those crystals had an imaginary mode at Γ."}, "notes": ["Strongest means of largest area. Widths aren't calculated, and a narrow line may stand taller.", "Only a few kinds of bond are examined in naming a mode's motion, so it may also stretch others.", "Stability away from Γ wasn't calculated.", "The remaining notes are on the crystal's structure and ground state.", "The gap in r²SCAN is typically 20 to 30% too narrow, by our tests."], "caution": "Some of these results are doubtful; see the notes after them.", "structure": {"cell": {"a": 10.732, "c": 7.048}, "sites": [["Ba", "6c", 0.1409, 0.8591, 0], ["Sr", "2b", "1/3", "2/3", 0.2306], ["Sr", "6c", 0.4642, 0.5358, 0.6581], ["B", "6c", 0.1889, 0.8111, 0.4383], ["O", "6c", 0.1657, 0.8343, 0.6241], ["O", "12d", 0.0906, 0.402, 0.3444], ["F", "2a", 0, 0, 0.3993], ["F", "2b", "1/3", "2/3", 0.579], ["F", "6c", 0.4223, 0.5777, -0.0169]], "relaxed_in": "r²SCAN", "starting_structure": "a measured one from the Crystallography Open Database"}, "values": {"lines_allowed_by_symmetry": 62, "strongest_line_cm-1": null, "strongest_line_percent_of_area": null, "strongest_line_efficiency_1e-9_per_cm_per_sr": null, "total_efficiency_1e-9_per_cm_per_sr": null, "lines": [{"frequency_cm-1": 33, "symmetry": "E2", "area_percent_of_strongest": null, "kinetic_energy_and_motion": "Ba 50%, F 31%"}, {"frequency_cm-1": 60, "symmetry": "E1", "area_percent_of_strongest": null, "kinetic_energy_and_motion": "Ba 64%, F 19%"}, {"frequency_cm-1": 67, "symmetry": "A1", "area_percent_of_strongest": null, "kinetic_energy_and_motion": "F 49%, Ba 42%"}, {"frequency_cm-1": 68, "symmetry": "E2", "area_percent_of_strongest": null, "kinetic_energy_and_motion": "Ba 39%, F 24%, Sr 17%"}, {"frequency_cm-1": 74, "symmetry": "E1", "area_percent_of_strongest": null, "kinetic_energy_and_motion": "Ba 81%"}, {"frequency_cm-1": 78, "symmetry": "E2", "area_percent_of_strongest": null, "kinetic_energy_and_motion": "Ba 54%, Sr 27%"}, {"frequency_cm-1": 86, "symmetry": "E1", "area_percent_of_strongest": null, "kinetic_energy_and_motion": "Ba 54%, Sr 27%"}, {"frequency_cm-1": 92, "symmetry": "E2", "area_percent_of_strongest": null, "kinetic_energy_and_motion": "Ba 68%, Sr 24%"}, {"frequency_cm-1": 95, "symmetry": "A1", "area_percent_of_strongest": null, "kinetic_energy_and_motion": "Ba 52%, Sr 35%"}, {"frequency_cm-1": 101, "symmetry": "E2", "area_percent_of_strongest": null, "kinetic_energy_and_motion": "Sr 47%, Ba 30%, O 15%"}, {"frequency_cm-1": 113, "symmetry": "E1", "area_percent_of_strongest": null, "kinetic_energy_and_motion": "Sr 38%, Ba 25%, O 19%"}, {"frequency_cm-1": 117, "symmetry": "A1", "area_percent_of_strongest": null, "kinetic_energy_and_motion": "F 44%, Ba 35%, O 16%"}, {"frequency_cm-1": 122, "symmetry": "E2", "area_percent_of_strongest": null, "kinetic_energy_and_motion": "Sr 64%, O 20%"}, {"frequency_cm-1": 129, "symmetry": "E1", "area_percent_of_strongest": null, "kinetic_energy_and_motion": "O 46%, F 29%, Sr 18%"}, {"frequency_cm-1": 131, "symmetry": "E2", "area_percent_of_strongest": null, "kinetic_energy_and_motion": "Sr 66%, Ba 17%"}, {"frequency_cm-1": 132, "symmetry": "E1", "area_percent_of_strongest": null, "kinetic_energy_and_motion": "O 70%; turns BO₃ groups"}, {"frequency_cm-1": 137, "symmetry": "E2", "area_percent_of_strongest": null, "kinetic_energy_and_motion": "O 44%, Sr 28%"}, {"frequency_cm-1": 139, "symmetry": "E1", "area_percent_of_strongest": null, "kinetic_energy_and_motion": "Sr 62%, O 17%, F 16%"}, {"frequency_cm-1": 141, "symmetry": "A1", "area_percent_of_strongest": null, "kinetic_energy_and_motion": "Sr 50%, O 26%, Ba 16%"}, {"frequency_cm-1": 154, "symmetry": "E2", "area_percent_of_strongest": null, "kinetic_energy_and_motion": "Sr 59%, O 31%"}, {"frequency_cm-1": 163, "symmetry": "E1", "area_percent_of_strongest": null, "kinetic_energy_and_motion": "O 36%, Sr 30%, F 21%"}, {"frequency_cm-1": 170, "symmetry": "E2", "area_percent_of_strongest": null, "kinetic_energy_and_motion": "F 55%, O 29%"}, {"frequency_cm-1": 171, "symmetry": "E2", "area_percent_of_strongest": null, "kinetic_energy_and_motion": "O 71%; turns BO₃ groups"}, {"frequency_cm-1": 181, "symmetry": "A1", "area_percent_of_strongest": null, "kinetic_energy_and_motion": "Sr 57%, O 32%"}, {"frequency_cm-1": 184, "symmetry": "E1", "area_percent_of_strongest": null, "kinetic_energy_and_motion": "Sr 35%, O 34%, F 28%"}, {"frequency_cm-1": 190, "symmetry": "E1", "area_percent_of_strongest": null, "kinetic_energy_and_motion": "Sr 55%, F 26%, O 17%"}, {"frequency_cm-1": 192, "symmetry": "A1", "area_percent_of_strongest": null, "kinetic_energy_and_motion": "Sr 70%, O 18%"}, {"frequency_cm-1": 192, "symmetry": "E2", "area_percent_of_strongest": null, "kinetic_energy_and_motion": "F 46%, O 41%"}, {"frequency_cm-1": 201, "symmetry": "E1", "area_percent_of_strongest": null, "kinetic_energy_and_motion": "O 70%; shifts BO₃ groups"}, {"frequency_cm-1": 209, "symmetry": "E1", "area_percent_of_strongest": null, "kinetic_energy_and_motion": "O 56%, Sr 28%"}, {"frequency_cm-1": 210, "symmetry": "E2", "area_percent_of_strongest": null, "kinetic_energy_and_motion": "O 71%; shifts BO₃ groups"}, {"frequency_cm-1": 210, "symmetry": "A1", "area_percent_of_strongest": null, "kinetic_energy_and_motion": "O 63%, Sr 25%; shifts BO₃ groups"}, {"frequency_cm-1": 228, "symmetry": "E2", "area_percent_of_strongest": null, "kinetic_energy_and_motion": "O 70%, F 24%"}, {"frequency_cm-1": 239, "symmetry": "E1", "area_percent_of_strongest": null, "kinetic_energy_and_motion": "O 76%; turns BO₃ groups"}, {"frequency_cm-1": 253, "symmetry": "E2", "area_percent_of_strongest": null, "kinetic_energy_and_motion": "O 68%, F 21%"}, {"frequency_cm-1": 261, "symmetry": "A1", "area_percent_of_strongest": null, "kinetic_energy_and_motion": "O 50%, F 35%; shifts BO₃ groups"}, {"frequency_cm-1": 269, "symmetry": "E1", "area_percent_of_strongest": null, "kinetic_energy_and_motion": "F 69%, O 21%"}, {"frequency_cm-1": 272, "symmetry": "E2", "area_percent_of_strongest": null, "kinetic_energy_and_motion": "F 75%"}, {"frequency_cm-1": 273, "symmetry": "E1", "area_percent_of_strongest": null, "kinetic_energy_and_motion": "F 47%, O 30%, Sr 16%"}, {"frequency_cm-1": 277, "symmetry": "A1", "area_percent_of_strongest": null, "kinetic_energy_and_motion": "F 60%, O 23%"}, {"frequency_cm-1": 295, "symmetry": "E2", "area_percent_of_strongest": null, "kinetic_energy_and_motion": "F 73%, O 18%"}, {"frequency_cm-1": 299, "symmetry": "E1", "area_percent_of_strongest": null, "kinetic_energy_and_motion": "F 75%, O 18%"}, {"frequency_cm-1": 304, "symmetry": "A1", "area_percent_of_strongest": null, "kinetic_energy_and_motion": "F 82%"}, {"frequency_cm-1": 345, "symmetry": "E1", "area_percent_of_strongest": null, "kinetic_energy_and_motion": "F 92%"}, {"frequency_cm-1": 365, "symmetry": "E2", "area_percent_of_strongest": null, "kinetic_energy_and_motion": "F 82%"}, {"frequency_cm-1": 381, "symmetry": "A1", "area_percent_of_strongest": null, "kinetic_energy_and_motion": "F 92%"}, {"frequency_cm-1": 579, "symmetry": "E2", "area_percent_of_strongest": null, "kinetic_energy_and_motion": "O 90%; bends BO₃ groups"}, {"frequency_cm-1": 588, "symmetry": "E1", "area_percent_of_strongest": null, "kinetic_energy_and_motion": "O 90%; bends BO₃ groups"}, {"frequency_cm-1": 595, "symmetry": "A1", "area_percent_of_strongest": null, "kinetic_energy_and_motion": "O 90%; bends BO₃ groups"}, {"frequency_cm-1": 596, "symmetry": "E1", "area_percent_of_strongest": null, "kinetic_energy_and_motion": "O 89%; bends BO₃ groups"}, {"frequency_cm-1": 596, "symmetry": "E2", "area_percent_of_strongest": null, "kinetic_energy_and_motion": "O 90%; bends BO₃ groups"}, {"frequency_cm-1": 777, "symmetry": "E2", "area_percent_of_strongest": null, "kinetic_energy_and_motion": "B 84%, O 16%; bends BO₃ groups"}, {"frequency_cm-1": 779, "symmetry": "E1", "area_percent_of_strongest": null, "kinetic_energy_and_motion": "B 83%, O 17%; bends BO₃ groups"}, {"frequency_cm-1": 789, "symmetry": "A1", "area_percent_of_strongest": null, "kinetic_energy_and_motion": "B 81%, O 18%; bends BO₃ groups"}, {"frequency_cm-1": 936, "symmetry": "E2", "area_percent_of_strongest": null, "kinetic_energy_and_motion": "O 100%; stretches B–O symmetrically"}, {"frequency_cm-1": 938, "symmetry": "E1", "area_percent_of_strongest": null, "kinetic_energy_and_motion": "O 100%; stretches B–O symmetrically"}, {"frequency_cm-1": 939, "symmetry": "A1", "area_percent_of_strongest": null, "kinetic_energy_and_motion": "O 100%; stretches B–O symmetrically"}, {"frequency_cm-1": 1244, "symmetry": "E1", "area_percent_of_strongest": null, "kinetic_energy_and_motion": "B 74%, O 26%; stretches B–O antisymmetrically"}, {"frequency_cm-1": 1256, "symmetry": "A1", "area_percent_of_strongest": null, "kinetic_energy_and_motion": "B 73%, O 26%; stretches B–O antisymmetrically"}, {"frequency_cm-1": 1264, "symmetry": "E2", "area_percent_of_strongest": null, "kinetic_energy_and_motion": "B 73%, O 27%; stretches B–O antisymmetrically"}, {"frequency_cm-1": 1287, "symmetry": "E1", "area_percent_of_strongest": null, "kinetic_energy_and_motion": "B 72%, O 27%; stretches B–O antisymmetrically"}, {"frequency_cm-1": 1306, "symmetry": "E2", "area_percent_of_strongest": null, "kinetic_energy_and_motion": "B 72%, O 28%; stretches B–O antisymmetrically"}], "optical_modes_by_where_symmetry_allows_them": {"Raman": "24E2", "Raman and infrared": "15A1 + 23E1", "neither Raman nor infrared": "8A2 + 16B1 + 8B2"}, "mean_electronic_permittivity": 2.85}, "ground_state": {"method": "r²SCAN", "program": "dft", "energy_above_hull_meV_per_atom": 0, "magnetic_order": "none"}, "notes_on_the_results": {"notes": ["Its lines under 50 cm⁻¹ aren't counted among the strongest, in the shares or in the efficiencies. They lie close to the laser's own line, and their areas go nearly as the inverse square of an unsure frequency. As calculated, and in percent of the strongest line above 50 cm⁻¹, the area is 58 at 33 cm⁻¹.", "By the unsettled areas, the line of largest area above 50 cm⁻¹, at 939 cm⁻¹ and of symmetry A1, has an efficiency of 16.1 × 10⁻⁹ per cm and steradian, and 20% of the area of all the transverse lines above 50 cm⁻¹. Together, they have 79.9 × 10⁻⁹ per cm and steradian.", "No strongest line or area counts as a value, since the structure is unstable as calculated.", "In the vibration at 939 cm⁻¹, with the largest move of an atom taken as 0.1 Å, the first-order changes of length include +0.10 to +0.11 Å for B–O (1.38 Å long), −0.10 to +0.01 Å for Sr–O (2.52 to 2.85 Å long, and changing most at 2.52) and −0.10 to +0.01 Å for Ba–O (2.69 to 3.01 Å long, and changing most at 2.69).", "For the three strongest lines above 50 cm⁻¹ by the unsettled areas, the sites with at least 15% of the kinetic energy are: O2 (67%) and O1 (33%) in the A1 line at 939 cm⁻¹; F1 (50%) and O2 (23%) in the E2 line at 170 cm⁻¹; Ba (81%) in the E1 line at 74 cm⁻¹. An element's sites are numbered in the structure's order.", "An imaginary frequency means that in r²SCAN the crystal would distort along that vibration. Moving the atoms along the vibration at 93i cm⁻¹ would lower the space group to P6_3.", "Polar modes are given at their transverse frequencies, with only the Raman area that is scattered within about 15 cm⁻¹ of those. Their longitudinal and oblique waves scatter at other frequencies, up to 1321 cm⁻¹, and are left out of the lines, the total and the shares.", "An imaginary mode, A2 at 93i cm⁻¹, isn't Raman-active, and so isn't among the lines.", "The remaining notes are on the crystal's structure and ground state.", "The crystal's relaxation moved far from the starting structure."]}, "run_times": {"this_property": ["r²SCAN DFPT Γ-point phonons, permittivity and Born charges with their ground state (48 atoms, 36 k-points, further k-points of its own for the field's response): 7.5 min on 16 vCPUs (AMD EPYC).", "r²SCAN DFPT Raman tensors and χ⁽²⁾ with their ground state (48 atoms, 12 k-points, further k-points of its own for the field's response): 4.4 min on 16 vCPUs (Intel Xeon).", "Together these used 3.2 vCPU-hours."]}}